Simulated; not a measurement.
{"formula": "TaWAl2", "space_group": "Pm", "property": "Bader charges", "method": {"name": "r²SCAN, with Bader's analysis of the density", "program": "our DFT code", "known_error": "In our tests on over 100 crystals, our DFT code's and VASP's mean charges of an element differed by 0.01 e in the median, and by about 0.3 e at most, in perchlorates, where our DFT code's match a calculation with all the electrons."}, "notes": ["Sites are numbered by element in the order of the structure's list, and are given only where an element's atoms differ by 0.05 e or more.", "A Bader charge is not an oxidation state: in a salt it's usually smaller, and in an alloy it also counts how the atoms share the space.", "Our own script averages the atoms' charges, and gives any maximum of the density on a bond between two like atoms of a non-metal or metalloid to those atoms.", "Electrons between the atoms, as in an electride, count as an atom's unless the density has a maximum there.", "The values leave out spin–orbit coupling."], "values": {"mean_charges_e": {"Ta": 0.0, "W": -1.41, "Al": 0.71}, "charges_of_unlike_sites_e": {"Al1": 0.61, "Al2": 0.8}, "mean_basin_volumes_Å3": {"Ta": 18.0, "W": 23.0, "Al": 11.2}}, "structure": {"cell": {"a": 2.784, "b": 4.506, "c": 5.089, "beta": 97.1}, "sites": [["Ta", "1a", 0, 0, 0], ["W", "1b", 0.1784, 0.5, 0.7211], ["Al", "1a", 0.5575, 0, 0.5035], ["Al", "1b", 0.5969, 0.5, 0.2255]], "relaxed_in": "r²SCAN", "starting_structure": "a calculated one from the Alexandria database"}, "ground_state": {"method": "r²SCAN", "program": "our DFT code", "energy_above_hull_meV_per_atom": 100, "magnetic_order": "none"}, "run_times": {"this_property": ["Our DFT code, r²SCAN single point with Bader charges (4 atoms, 3,400 k-points): 19 s on 16 vCPUs (AMD EPYC)."]}}